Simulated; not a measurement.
{"material": "amorphous Hf₀.₆Zr₀.₄O₂ on SiGe", "family": "amorphous insulators on silicon, germanium and other cubic channels", "design": {"channel": "SiGe", "host": "Hf", "guest": "Zr", "share": 0.4, "nitrogen": 0}, "what": "one cell of amorphous Hf₀.₆Zr₀.₄O₂", "formula": "Hf20Zr13O66", "method": "Quenched from the melt with the learned potential PET-MAD, which also gave the vibrations, and relaxed with its cell in r²SCAN (our DFT code). The gap with vibrations is from one snapshot, so its difference from the gap at rest is noisy. A gap is at Γ. It passes over one filled level for every 20 anions, and up to as many empty ones that are spread over fewer than ten atoms. The optical permittivity is from r²SCAN in VASP.", "check_against_measurements": {"summary": "This method failed its check, against internal photoemission from one group on 12 channels and photoemission from seven groups on silicon. Between channels, a change in the insulator's conduction edge over the channel's valence edge was 0.68 eV off (root mean square), where 0.5 was allowed and predicting no change gives 0.70. A change of insulator was 0.69 eV off for electrons, against 0.64, and 0.87 for holes, against 0.92. Without silica, both were about twice as far off as predicting no change. Against internal photoemission, the conduction edges of insulators other than silica lay 0.5 eV too low on silicon, on average, and 0.5 eV too high on germanium. Barriers for holes were 0.7 eV too high on average, and Al₂O₃'s and HfO₂'s on silicon 0.9 to 2.3 eV too high. Nine of the alloy channels weren't compared, SiGe among them. The channel's gap, which the barrier for electrons subtracts, is unchecked, as are the density, the permittivity and the bonds.", "properties": {}}, "caveats": ["By our own rule, a cell is partly crystallised if its cations' strongest Bragg peak is over half a perfect crystal's. Glassy ones have 0.15 to 0.4 of it, and some lie between.", "The hybrid's gaps of these glasses can miss those of real films by about 2 eV either way. Silica's is 9.9 eV against a measured 8.9 (Afanas'ev and Stesmans, 2000)."], "quench_ps": 13.8, "partly_crystallised": false, "density_g_cm3": 7.332, "optical_permittivity_zz": 4.141, "gap_ev": {"r2scan": 4.362, "hse06": 5.455, "dielectric_dependent_pbe0": 6.141, "dielectric_dependent_pbe0_with_vibrations": 6.104}, "cations": {"Hf": {"anions_around": 6.3, "median_bond_angstrom": 2.116}, "Zr": {"anions_around": 6.385, "median_bond_angstrom": 2.124}}, "largest_force_left_ev_angstrom": 0.039, "structure_from_learned_potential": {"lattice_angstrom": [[10.965, 0.0, 0.0], [0.0, 10.965, 0.0], [0.0, 0.0, 10.965]], "sites_fractional": [["O", 0.801, 0.9193, 0.0701], ["Hf", 0.5565, 0.1952, 0.8506], ["Hf", 0.4964, 0.5947, 0.2336], ["Hf", 0.9788, 0.279, 0.9475], ["O", 0.4425, 0.0324, 0.3594], ["O", 0.812, 0.4333, 0.5337], ["O", 0.3609, 0.11, 0.5902], ["Hf", 0.9569, 0.751, 0.6063], ["Hf", 0.9672, 0.0696, 0.7046], ["Zr", 0.9513, 0.4816, 0.186], ["O", 0.4083, 0.1591, 0.9426], ["O", 0.8435, 0.5984, 0.2861], ["Hf", 0.3814, 0.9846, 0.9529], ["Zr", 0.1213, 0.8369, 0.8399], ["O", 0.0811, 0.892, 0.6559], ["O", 0.2232, 0.3856, 0.674], ["O", 0.7609, 0.5119, 0.8281], ["O", 0.3585, 0.967, 0.148], ["Hf", 0.4248, 0.4463, 0.6883], ["O", 0.2593, 0.9525, 0.8075], ["Zr", 0.3878, 0.6338, 0.9486], ["Hf", 0.6351, 0.8029, 0.9783], ["O", 0.5781, 0.6286, 0.9026], ["O", 0.7881, 0.6781, 0.0278], ["O", 0.1, 0.0372, 0.1963], ["O", 0.4486, 0.8079, 0.9319], ["O", 0.8584, 0.4241, 0.0278], ["O", 0.3178, 0.675, 0.1149], ["O", 0.595, 0.7986, 0.6238], ["Hf", 0.803, 0.7584, 0.203], ["O", 0.4255, 0.318, 0.5701], ["O", 0.175, 0.4139, 0.4433], ["Zr", 0.1546, 0.5372, 0.7522], ["O", 0.459, 0.7624, 0.3377], ["O", 0.7038, 0.0743, 0.8745], ["O", 0.6523, 0.2873, 0.4455], ["O", 0.166, 0.7548, 0.3317], ["Hf", 0.2841, 0.091, 0.2694], ["O", 0.621, 0.1884, 0.6712], ["O", 0.5844, 0.572, 0.399], ["O", 0.5412, 0.379, 0.822], ["O", 0.1355, 0.8595, 0.023], ["Zr", 0.5082, 0.1683, 0.4819], ["O", 0.6025, 0.7428, 0.154], ["O", 0.9324, 0.8295, 0.4414], ["O", 0.5637, 0.9639, 0.0498], ["Hf", 0.7187, 0.4478, 0.3752], ["O", 0.6505, 0.0698, 0.2413], ["O", 0.0743, 0.1334, 0.9492], ["Hf", 0.5285, 0.9211, 0.2424], ["O", 0.1293, 0.2179, 0.353], ["O", 0.8704, 0.3469, 0.2938], ["Zr", 0.2349, 0.364, 0.2604], ["O", 0.9141, 0.0421, 0.3366], ["O", 0.8891, 0.1533, 0.0867], ["O", 0.469, 0.5043, 0.0605], ["O", 0.6438, 0.2654, 0.0074], ["O", 0.2899, 0.2323, 0.157], ["O", 0.9681, 0.9487, 0.8616], ["Hf", 0.6771, 0.6547, 0.7294], ["O", 0.7097, 0.8554, 0.3284], ["O", 0.8103, 0.6602, 0.6133], ["O", 0.5507, 0.5672, 0.6392], ["O", 0.3475, 0.8231, 0.5689], ["O", 0.3411, 0.5816, 0.5579], ["Hf", 0.0608, 0.9129, 0.3398], ["Zr", 0.7062, 0.0929, 0.0721], ["Zr", 0.9766, 0.1997, 0.2605], ["Zr", 0.6388, 0.4535, 0.9963], ["O", 0.9944, 0.6864, 0.7907], ["Hf", 0.2559, 0.9668, 0.6089], ["O", 0.0382, 0.4436, 0.8609], ["O", 0.2194, 0.6842, 0.858], ["Hf", 0.2093, 0.5893, 0.4315], ["O", 0.9799, 0.8242, 0.1893], ["Hf", 0.9047, 0.5791, 0.9162], ["O", 0.1212, 0.1312, 0.6315], ["Hf", 0.4788, 0.7079, 0.5149], ["O", 0.198, 0.9939, 0.4251], ["O", 0.3262, 0.5019, 0.8322], ["Hf", 0.9883, 0.9849, 0.0437], ["O", 0.094, 0.6241, 0.5797], ["O", 0.8684, 0.1451, 0.5547], ["O", 0.6481, 0.4741, 0.1915], ["O", 0.7163, 0.8183, 0.8175], ["O", 0.4974, 0.0049, 0.7952], ["O", 0.119, 0.5389, 0.2532], ["Zr", 0.7895, 0.9713, 0.4521], ["O", 0.6284, 0.0179, 0.5217], ["O", 0.8981, 0.2308, 0.7806], ["O", 0.0229, 0.6105, 0.0581], ["Zr", 0.2348, 0.2593, 0.5395], ["Zr", 0.648, 0.9655, 0.71], ["Hf", 0.146, 0.7103, 0.1511], ["O", 0.3477, 0.5117, 0.3062], ["O", 0.06, 0.329, 0.1375], ["O", 0.3496, 0.24, 0.3789], ["O", 0.8417, 0.933, 0.6354], ["Zr", 0.7739, 0.283, 0.6168]]}, "structure_after_r2scan": {"lattice_angstrom": [[11.084, 0.084, -0.141], [0.084, 10.936, 0.232], [-0.141, 0.232, 10.866]], "sites_fractional": [["O", 0.8017, 0.9199, 0.0736], ["Hf", 0.5578, 0.1964, 0.8503], ["Hf", 0.4929, 0.5943, 0.2316], ["Hf", 0.9767, 0.2782, 0.9467], ["O", 0.4484, 0.039, 0.3536], ["O", 0.8134, 0.4345, 0.534], ["O", 0.3626, 0.0998, 0.5862], ["Hf", 0.9505, 0.7535, 0.6068], ["Hf", 0.9686, 0.0681, 0.6934], ["Zr", 0.9523, 0.4791, 0.1869], ["O", 0.403, 0.1638, 0.925], ["O", 0.8461, 0.5933, 0.2869], ["Hf", 0.3787, 0.9895, 0.9521], ["Zr", 0.1182, 0.8363, 0.842], ["O", 0.0787, 0.893, 0.6542], ["O", 0.2227, 0.3878, 0.6783], ["O", 0.7554, 0.5154, 0.8333], ["O", 0.3563, 0.9718, 0.1461], ["Hf", 0.4247, 0.451, 0.6847], ["O", 0.2585, 0.9473, 0.8085], ["Zr", 0.3866, 0.6384, 0.9483], ["Hf", 0.6304, 0.8086, 0.977], ["O", 0.5747, 0.6362, 0.9], ["O", 0.7867, 0.6798, 0.0282], ["O", 0.1001, 0.0356, 0.1976], ["O", 0.4447, 0.8123, 0.9419], ["O", 0.858, 0.4248, 0.0295], ["O", 0.3188, 0.6734, 0.1165], ["O", 0.5917, 0.805, 0.619], ["Hf", 0.8038, 0.7569, 0.2029], ["O", 0.4237, 0.3102, 0.5848], ["O", 0.1731, 0.4091, 0.4433], ["Zr", 0.1528, 0.5363, 0.7559], ["O", 0.4562, 0.7656, 0.3324], ["O", 0.7047, 0.0767, 0.8828], ["O", 0.648, 0.2933, 0.4461], ["O", 0.1694, 0.75, 0.3276], ["Hf", 0.2837, 0.0902, 0.2703], ["O", 0.6232, 0.1829, 0.672], ["O", 0.5857, 0.5719, 0.396], ["O", 0.5447, 0.3821, 0.8207], ["O", 0.136, 0.8634, 0.0243], ["Zr", 0.5074, 0.1725, 0.4833], ["O", 0.605, 0.7431, 0.1534], ["O", 0.9298, 0.8231, 0.4341], ["O", 0.5629, 0.9715, 0.0555], ["Hf", 0.7206, 0.4505, 0.3718], ["O", 0.6676, 0.058, 0.2546], ["O", 0.0765, 0.1357, 0.955], ["Hf", 0.5287, 0.9217, 0.243], ["O", 0.1357, 0.2116, 0.3539], ["O", 0.874, 0.3432, 0.2969], ["Zr", 0.2378, 0.3642, 0.2616], ["O", 0.9188, 0.0403, 0.3381], ["O", 0.8902, 0.1543, 0.0854], ["O", 0.469, 0.5049, 0.059], ["O", 0.6411, 0.2641, 0.0118], ["O", 0.2912, 0.2347, 0.157], ["O", 0.9699, 0.9541, 0.86], ["Hf", 0.672, 0.6606, 0.7294], ["O", 0.7066, 0.8412, 0.3328], ["O", 0.8085, 0.6612, 0.6198], ["O", 0.5517, 0.5698, 0.6362], ["O", 0.3468, 0.8153, 0.5784], ["O", 0.3445, 0.5795, 0.5475], ["Hf", 0.0611, 0.906, 0.3386], ["Zr", 0.7104, 0.0919, 0.077], ["Zr", 0.9818, 0.1984, 0.2623], ["Zr", 0.638, 0.4538, 0.9949], ["O", 0.9935, 0.6905, 0.792], ["Hf", 0.256, 0.9614, 0.6088], ["O", 0.0343, 0.4445, 0.8624], ["O", 0.208, 0.6777, 0.8769], ["Hf", 0.2038, 0.5853, 0.4324], ["O", 0.9818, 0.8213, 0.187], ["Hf", 0.9006, 0.5826, 0.9159], ["O", 0.124, 0.1304, 0.63], ["Hf", 0.477, 0.711, 0.5122], ["O", 0.2, 0.9818, 0.4243], ["O", 0.3316, 0.5156, 0.8221], ["Hf", 0.9895, 0.9859, 0.0436], ["O", 0.0947, 0.6255, 0.5815], ["O", 0.8682, 0.1498, 0.5488], ["O", 0.6487, 0.4738, 0.1897], ["O", 0.7166, 0.8203, 0.8179], ["O", 0.5054, 0.9987, 0.8016], ["O", 0.1199, 0.5372, 0.2522], ["Zr", 0.7816, 0.9708, 0.4357], ["O", 0.6305, 0.0234, 0.517], ["O", 0.8992, 0.2268, 0.7764], ["O", 0.0186, 0.6124, 0.0569], ["Zr", 0.2386, 0.2584, 0.5477], ["Zr", 0.6496, 0.9698, 0.7071], ["Hf", 0.1466, 0.707, 0.1468], ["O", 0.349, 0.5089, 0.3057], ["O", 0.0596, 0.3295, 0.1386], ["O", 0.3497, 0.2442, 0.3831], ["O", 0.8419, 0.9309, 0.6274], ["Zr", 0.7745, 0.2821, 0.6162]]}, "run_times": ["r²SCAN and HSE06 on the channel's crystal in our DFT code (8 atoms): 40 s on 16 vCPUs (AMD EPYC).", "melt, quench and vibrations of the glass with PET-MAD, 6 runs (99 atoms): 1,323 to 3,395 s each on 4 vCPUs (AMD EPYC, Intel Xeon).", "r²SCAN relaxation of the glass in our DFT code, 6 runs (99 atoms): 97 to 280 s each on 16 vCPUs (AMD EPYC, Intel Xeon).", "levels of the glass in our DFT code, once with HSE06 and twice with dielectric-dependent PBE0, 6 runs (99 atoms): 339 to 911 s each on 16 vCPUs (AMD EPYC, Intel Xeon).", "melt and quench of the insulator on the channel with PET-MAD, 10 runs (224 atoms): 705 to 1,333 s each on 16 vCPUs (AMD EPYC, Intel Xeon).", "r²SCAN relaxation of the stack in our DFT code, 10 runs (224 atoms): 188 to 501 s each on 16 vCPUs (AMD EPYC, Intel Xeon)."]}